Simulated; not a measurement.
{"formula": "PbTm2S4", "space_group": "Pnma", "property": "elastic stiffness", "method": {"name": "r²SCAN, from the stresses under small strains with the atoms relaxed, at 0 K", "program": "our DFT code", "known_error": "In our tests of r²SCAN on semiconductors and insulators without moments, the bulk modulus was typically 6% from the measured one (167 crystals), and the shear modulus 4%, mostly too high (57)."}, "notes": ["The values leave out spin–orbit coupling.", "The remaining notes are on the crystal's structure and ground state.", "Tm is calculated as trivalent, with its 4f electrons held in the core, so their moment and levels are left out. Its PAW file is pslibrary's, regenerated with an added f projector that was set by agreement with VASP.", "Tm's empty 4f level may really lie below the conduction band, and narrow the gap.", "The gap in r²SCAN is usually too narrow, unless a real 4f level lies inside it.", "With spin–orbit coupling a gap in r²SCAN is usually too narrow, so it needn't be nearer the real one than the gap without.", "The ground state's values with spin–orbit coupling are our DFT code's without it, plus the changes that VASP finds in r²SCAN, since our DFT code can't add it with our PAW files that hold 4f electrons in the core."], "caution": "Some of these results are doubtful; see the notes after them.", "values": {"bulk_modulus_GPa": null, "shear_modulus_GPa": null, "young_modulus_GPa": null, "poisson_ratio": null, "elastically_stable": null, "elastic_constants_GPa": null, "density_g_per_cm3": 6.71}, "structure": {"cell": {"a": 11.952, "b": 3.919, "c": 14.238}, "sites": [["Pb", "4c", 0.2268, 0.25, 0.1634], ["Tm", "4c", 0.0599, 0.25, 0.3903], ["Tm", "4c", 0.0838, 0.25, 0.8997], ["S", "4c", 0.0882, 0.25, 0.576], ["S", "4c", 0.2948, 0.25, 0.832], ["S", "4c", 0.3742, 0.25, 0.5274], ["S", "4c", 0.4806, 0.25, 0.2871]], "relaxed_in": "r²SCAN", "starting_structure": "a calculated one from the Materials Project"}, "ground_state": {"method": "r²SCAN", "program": "our DFT code", "energy_above_hull_meV_per_atom": 0, "magnetic_order_without_4f_moments": "none"}, "notes_on_the_results": {"notes": ["A strain of about 1% moves atoms by up to 0.28 Å, too far for the stresses to be taken as linear in it, so there are no reliable elastic constants. The crystal is very soft along that motion, or unstable. Atoms of the site Pb move furthest, one of them roughly along a, under the strain ε₃ = −1%, ε₆ = +1.5% (x along a and y in the plane of a and b).", "A linear fit to the stresses all the same gives, in GPa, C₁₁ = 106, C₁₂ = 32.6, C₁₃ = 48.9, C₂₂ = 126, C₂₃ = 38.3, C₃₃ = 86.8, C₄₄ = 41.4, C₅₅ = 23.2, C₆₆ = 24.6 (atoms relaxed under strains of about 1%, x along a and y in the plane of a and b). Hill's mean of those gives a bulk modulus of 61.8 GPa and a shear modulus of 29.8 GPa. These numbers may be far off, and don't count as results.", "The remaining notes are on the crystal's structure and ground state.", "The ground state's band edges weren't searched for again with spin–orbit coupling, so its gap with that may be too wide."]}, "run_times": {"this_property": ["Our DFT code, r²SCAN relaxation in a fixed cell for the elastic constants, 6 runs (28 atoms, 32 k-points): from 73 s (5 steps) to 8.1 min (6 steps) on 4 vCPUs, summing to 21 min."]}}